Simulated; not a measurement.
{"formula": "EuGeSbO6", "space_group": "P312", "property": "Mössbauer parameters", "of": {"nucleus": "121Sb"}, "method": {"name": "r²SCAN", "program": "dft", "known_error": "In our tests its isomer shifts missed 16 measured ones by 0.5 mm/s on average, and its quadrupole couplings missed 83 measured ones of various elements, three of them Sb's, by 10% in the median."}, "notes": ["The parameters are for atoms at rest. Velocities are for the γ ray of 37.13 keV. The coupling is eQVzz, for the ground level's tabulated quadrupole moment Q of −543 mb (Stone, IAEA, INDC(NDS)-0833, 2021).", "The hyperfine field rests on the calculated magnetic order, leaves out its orbital and dipolar parts, and isn't given as a value. At Sb in Pd₂MnSb it was 15% too large (Phys. Rev. C 13, OSTI 7362589).", "The isomer shift is against InSb, from the density at the nucleus by a straight line that is fitted to the measured shifts of 16 sites. In our tests that line put InSb itself at +0.47 mm/s, and not at zero. How well it ranks similar crystals hasn't been tested.", "Spin–orbit coupling is left out, which can move the gradients at and beside Eu and Sb. In our tests it moved some heavy elements' by next to nothing, and Bi's in Bi₂Se₃ by over half.", "The gradients are those of the magnetic state, whose order, uneven filling of the orbitals or slight distortion can give a site a gradient or an asymmetry that the structure's symmetry forbids.", "The remaining notes are on the crystal's structure and ground state.", "r²SCAN puts Eu's filled 4f levels too high, which narrows the gap of a compound of divalent Eu or closes it, and its volume can be 5% too small. It also binds trivalent Eu too weakly, by about 0.6 eV for each Eu atom beyond its usual error, in our test against measurement.", "Beside the open 4f shell of trivalent Ce, Eu or Yb, the gap in r²SCAN usually opens at the 4f levels, and was 4 to 8 times too narrow in our tests on five oxides.", "r²SCAN can choose the wrong magnetic order, or give one to a crystal that really has none."], "caution": "The crystal's structure or ground state is in some doubt; see the notes after the results.", "values": {"sites": {"Sb": {"isomer_shift_mm_per_s": 8.1, "quadrupole_coupling_mm_per_s": -1.93, "Vzz_1e21_V_per_m2": 4.41, "asymmetry": 0.02, "Vzz_axis": "along c", "contact_hyperfine_field_T": null}}}, "structure": {"cell": {"a": 5.097, "c": 5.025}, "sites": [["Eu", "1a", 0, 0, 0], ["Ge", "1d", "1/3", "2/3", 0.5], ["Sb", "1f", "2/3", "1/3", 0.5], ["O", "6l", 0.0118, 0.3737, 0.7137]], "relaxed_in": "r²SCAN", "starting_structure": "a guess, made by putting other elements into another crystal's structure, and relaxing or resizing it with learned potentials"}, "ground_state": {"method": "r²SCAN", "program": "dft", "energy_above_hull_meV_per_atom": 0, "magnetic_order": "ferromagnetic", "kind_of_order_is_decided_in_this_method": false}, "notes_on_the_results": {"notes": ["At Sb the calculation gives a contact hyperfine field of +4.3 T, counted as positive along the crystal's net spin moment.", "By Löwdin's projections, Sb's valence shell holds 0.97 s and 1.75 p electrons, of which the p orbital along the axis of Vzz holds 0.58 electrons, and the two across it 0.58 each on average. These counts move charge from anions to cations, so they compare only between sites with like neighbours, and to about 0.03 electron. In our tests an imbalance of under 0.2 electron followed the gradient poorly. In a few test crystals an s electron was worth about −19 mm/s of shift, and a p electron +1.", "The remaining notes are on the crystal's structure and ground state.", "Its Eu has a moment of about 6 μB, which marks it as trivalent, or nearly so. The real trivalent ion has no moment in its ground state, since its orbital moment, which is left out here, cancels its spin. r²SCAN also puts its one empty majority-spin 4f level at or just above the Fermi level, which closes any real gap or makes it far too narrow.", "The magnetic order is undecided, since the lowest states are too close to rank with confidence.", "A distortion to a lower symmetry strains the crystal by up to 0.6% and shifts atoms by up to 0.01 Å, which is averaged out in the structure that is given."]}, "run_times": {"this_property": ["r²SCAN single point with electric field gradients (9 atoms, 360 k-points, spin-polarised): 80 s on 16 vCPUs (Intel Xeon).", "r²SCAN single point (9 atoms, 360 k-points, spin-polarised): 53 s on 16 vCPUs (Intel Xeon).", "Together these used 35 vCPU-minutes."]}}